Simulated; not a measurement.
{"formula": "Sc5Hf3As8", "space_group": "R-3m", "property": "relaxed structure and formation energy", "method": {"name": "r²SCAN", "program": "dft", "known_error": "On compounds other than oxides and halides in our tests, it missed measured formation enthalpies by 0.06 eV per atom and volumes by 1.6% on average. Its competing phases and elements may have used any of our builds. Put on one zero, their energies agreed within 0.13 meV per atom in nine of ten, but about one magnetic run in fifty ended in another state."}, "notes": ["A learned potential took the relaxation's first steps, and DFT finished it. No distortion of lower symmetry was looked for, except any that an order of spins or orbitals brings, so the crystal may be unstable against one.", "The values with spin–orbit coupling rest on a further run, with no atom moved. All the others leave it out.", "The hull is built from a list of measured and predicted phases of these elements, in the same method. Most of those were relaxed by a learned potential and then loosely by DFT, which in a few left the potential's cell as it was.", "In our tests the cohesive energies of 22 transition metals missed by 0.4 eV per atom on average, and a compound carries its elements' errors in proportion.", "The states at the Fermi level are averaged over about 0.1 eV.", "A label such as Sc1 counts that element's sites, in the structure's order.", "The formation energy is relative to hcp Sc (ferromagnetic in r²SCAN, unlike the real metal; the moments lower that metal by about 40 meV per Sc atom), hcp Hf and black As (not its usual form).", "Our list of phases has no other structure of this formula, so none was compared."], "values": {"formation_energy_eV_per_atom": -1.441, "energy_above_hull_meV_per_atom": 2, "cohesive_energy_eV_per_atom": 5.33, "band_gap_eV": 0.0, "states_at_fermi_level_per_eV_per_atom": 0.32, "unenhanced_sommerfeld_coefficient_mJ_per_K2_per_mol_of_atoms": 0.75, "density_g_per_cm3": 7.02, "volume_Å3_per_atom": 20.1, "magnetic_order": "none", "formation_energy_with_spin_orbit_eV_per_atom": -1.441, "band_gap_with_spin_orbit_eV": 0.0, "states_at_fermi_level_with_spin_orbit_per_eV_per_atom": 0.32, "dimensions_of_bonding": 3, "is_polar": false, "nearest_neighbours_Å": {"Hf–As": 2.71, "Sc–As": 2.72}, "neighbours": {"Sc1": "6 As at 2.72 Å [ScAs₆ octahedron]", "Sc2": "6 As at 2.72 Å [ScAs₆ octahedron]", "Sc3": "6 As at 2.73 Å [ScAs₆ octahedron]", "Hf": "6 As at 2.71 Å [HfAs₆ octahedron]", "As1": "3 Hf at 2.71 Å and 3 Sc at 2.73 Å", "As2": "2 Hf at 2.71 Å and 4 Sc (2 at 2.72 and 2 at 2.73 Å)"}, "shortest_distances_of_other_pairs_Å": {"Sc–Sc": 3.84, "Sc–Hf": 3.84, "Hf–Hf": 3.84}, "lowest_mixture_of_other_formulas": [{"formula": "Sc3HfAs4", "space_group": "Cmmm", "share_of_atoms": 0.833, "formation_energy_eV_per_atom": -1.502, "structure_is_from": "Alexandria"}, {"formula": "HfAs", "space_group": "P6_3/mmc", "share_of_atoms": 0.167, "formation_energy_eV_per_atom": -1.151, "structure_is_from": "the Materials Project"}], "energy_above_that_mixture_meV_per_atom": 2}, "structure": {"cell": {"a": 7.684, "c": 18.873}, "sites": [["Sc", "3a", 0, 0, 0], ["Sc", "3b", 0, 0, 0.5], ["Sc", "9d", 0.5, 0, 0.5], ["Hf", "9e", 0.5, 0, 0], ["As", "6c", 0, 0, 0.2506], ["As", "18h", 0.1662, 0.8338, 0.5839]], "relaxed_in": "r²SCAN", "before_relaxation": {"source": "a calculated one from the Alexandria database", "space_group": "R-3m", "cell": {"a": 7.702, "c": 18.937}, "sites": [["Sc", "3a", 0, 0, 0], ["Sc", "3b", 0, 0, 0.5], ["Sc", "9d", 0.5, 0, 0.5], ["Hf", "9e", 0.5, 0, 0], ["As", "6c", 0, 0, 0.2504], ["As", "18h", 0.1663, 0.8337, 0.5837]]}}, "notes_on_the_results": {"notes": ["Through their 6 As, Sc1 and Sc2 each share edges with 6 Sc and 6 Hf, and corners with 6 Sc (Sc–As–Sc 179°). Through its 6 As, Sc3 shares edges with 8 Sc and 4 Hf, and corners with 6 Hf. Through its 6 As, Hf shares edges with 8 Sc and 4 Hf, and corners with 6 Sc.", "The relaxed crystal is itself among the listed phases, one from Alexandria.", "No lower state came from starting with parallel or opposed spins."]}, "run_times": {"relaxation_and_ground_state": ["The learned potential PET-MAD, first guess at the structure, which DFT may not use (16 atoms): 13 s on 4 vCPUs (AMD EPYC).", "r²SCAN single point, 3 runs (16 atoms): from 20 s (128 k-points, light settings) to 26 s (3×3×3 k-mesh, spin-polarised) on 4 vCPUs (Intel Xeon), summing to 68 s.", "r²SCAN single point, 9 runs: from 9 s (16 atoms, 5×5×5 k-mesh, spin-polarised, light settings) to 76 s (32 atoms, 64 k-points, spin-polarised, light settings) on 16 vCPUs (Intel Xeon), summing to 4.3 min.", "r²SCAN relaxation (16 atoms, 5×5×5 k-mesh, 5 steps): 18 s on 16 vCPUs (Intel Xeon).", "r²SCAN single point with band energies (16 atoms, 5×5×5 k-mesh, bands at 101 k-points): 19 s on 16 vCPUs (Intel Xeon).", "r²SCAN single point with density of states (16 atoms, 4×4×4 k-mesh, 8×8×8 k-mesh for the density of states): 20 s on 16 vCPUs (Intel Xeon).", "r²SCAN+SOC single point with density of states (16 atoms, 4×4×4 k-mesh, 8×8×8 k-mesh for the density of states): 99 s on 16 vCPUs (Intel Xeon).", "Together these used 1.9 vCPU-hours."]}}